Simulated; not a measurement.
{"title": "A matched pair for the selective deposition of HfO₂: Hf(NMe₂)₄, with SiMe₃(NMe₂) as the inhibitor, on Co(0001) and on HfO₂", "precursor": "Hf(NMe₂)₄ [tetrakis(dimethylamido)hafnium]", "inhibitor": "SiMe₃(NMe₂) [(dimethylamino)trimethylsilane]", "co-reactant": "H₂O [water]", "series": ["Selective deposition: Hf(NMe₂)₄ [tetrakis(dimethylamido)hafnium], after SiMe₃(NMe₂) [(dimethylamino)trimethylsilane], on two surfaces. The first is each member in turn, and the second is amorphous HfO₂ with 6.7 OH per nm²", "Selective deposition: Hf(NMe₂)₄ [tetrakis(dimethylamido)hafnium], after each inhibitor, on two surfaces. The first is bare Co(0001), and the second is amorphous HfO₂ with 6.7 OH per nm²"], "method": "Plane-wave PAW DFT, on periodic slabs. Learned potentials quenched any glass and proposed the poses and paths, and r²SCAN+rVV10 refined the lowest, so it gives the structures, bond lengths and charges. The other functionals' energies are single points on those structures, with hybrids only where the slab has a gap. A lower pose or path may exist, and only a few sorts of first reaction were searched. On a layer those were up to three sorts at what is left of the surface, and one attack on the inhibitor.", "known_errors": "Such calculations failed our test of whether they predict a measured selectivity. A kinetic rule, which we fixed beforehand, turned their energies into a call of growth on one surface, on the other, or with no selectivity. It was right for 22 of 50 published cases (44%), where always saying “no selectivity” is right for 25. Of the 25 selective cases it got 6 and had 3 backwards, and it called 9 of the other 25 selective. Where all the functionals agreed it was right for 19 of 38. On 24 further cases it got 11, as does that same guess. This tests the slabs, the energies and that rule together, and says nothing of any one energy's accuracy. The simpler comparisons of rates that are given here weren't tested themselves, and neither they nor the methods' agreement should be read as a forecast of whether or where a film grows. Each surface is one small, ideal patch, which is taken to stay as it is. A rate is that of the most reactive site that was found, however scarce, so a face with few such sites can seem as reactive as one with many. Steps, grain boundaries, dirt, later reactions, the precursor's decomposition in the gas and the growth of nuclei are left out, so a ratio of first steps' rates isn't a film's selectivity. This method's transition states missed our check against measurements: r²SCAN+rVV10 put 18 of 19, mostly of small molecules on silicon and metals, lower against the gas than experiments do, and was off by 0.38 eV on average (76% of their mean size, or 3.7 decades in a rate at 250 °C), and rev-vdW-DF2 by 0.30 eV (59%). A second check judged r²SCAN+rVV10's mean errors by pass marks that we fixed beforehand. Its measurements are mostly of small molecules, and its desorptions mostly of weakly bound ones, near 200 K. The 55 free-energy barriers to desorption from metals were 22% off, mostly too high, which passes, but is no better than guessing one value for all (rev-vdW-DF2 was 30% off, mostly too low, and misses). Without Au and Ag r²SCAN+rVV10's error is 32%, which would miss. The 31 on bare oxides and graphite were 18% off, which passes (rev-vdW-DF2 was 29% off, and misses). The 20 prefactors of desorption were 1.5 decades off, mostly too high, which only just passes, but is no better than guessing one value for all. The 16 free-energy barriers to a first reaction on metals were 26% off, mostly too low, which misses (rev-vdW-DF2 was 26% off, mostly too low, and misses). The 14 free-energy barriers to a layer's decomposition on metals were 51% off, mostly too high, which misses, and is no better than guessing one value for all (rev-vdW-DF2 was 50% off, and misses). The worst was four times too high, in a perfect layer that left its fragments no free site, and 3 more layers gave no value. The 10 chances that a precursor reacts at a collision were 4.2 decades off, too high in 8, which misses, and is no better than guessing one value for all (rev-vdW-DF2 was 4.0 decades off, too high in 8, and misses). About half of those references are our estimates from the dose that saturates a face, whereas the calculation is for its best site. The 12 chances that H₂ or CH₄ reacts at a collision with a metal were 1.6 decades off, too high in 12, which passes (rev-vdW-DF2 was 1.0 decades off, too high in 10, and passes). The 43 full layers' densities were 27% off, which misses. On metals the outcome was right for 42 of 43 molecules that react on heating, and 18 of 27 that leave whole, which misses. Another 5 of its slowest cases hadn't ended. No rate was checked for a precursor of Mo, Ru or Hf, on a native oxide, or for any precursor on a layer.", "definitions": "Energies are electronic ones, in eV, with no zero-point term. A binding energy, a top and a reaction energy count from the surface and the molecule apart, and are negative where they lie lower. A reaction's top is its highest saddle, or what stands in for one, and its products may lie higher still. Its barrier is that top above the whole molecule's bound state, as it's given. No barrier was searched between that state and the gas or a path's start, so the desorption barrier is taken as the binding's size. A reaction's values are those of the site where its path was followed, and its product may lie lower at another. A table of the fastest reaction's rates takes each method's own fastest at each temperature. But on a layer each reaction's way in from the gas was followed too, and gives the top where it's the harder step. A layer's loss counts from the intact layer, with any co-reactant apart. It's that of one of the better-held molecules, so a weaker one may go sooner, and the last ones later. A method that has no value for it is given r²SCAN+rVV10's in the fates. Those and the uptakes are a freshly dosed layer's, before any co-reactant. A star marks what is bound to the surface, and ·H a molecule or ligand that has taken up a hydrogen.", "rates": {"about": "Rates are by transition-state theory, from each named method's energies on r²SCAN+rVV10's structures, with a value for each temperature. The spread is the range of the methods' logarithms. rev-vdW-DF2 and optB88-vdW are close kin, so their agreement shows little. Gases are ideal, with their translation, rigid rotation, symmetry number and spin. Calculated vibrations are r²SCAN+rVV10's harmonic ones, of the whole molecule and of the surface's light atoms that it engages. A small imaginary one counts as real, and any under 50 cm⁻¹ is raised to that. Estimated vibrations come from a rule of ours, which turns a gas's rigid motions into soft vibrations and is fitted to calculated ones, so their prefactors are only typical ones. On 919 calculated states, most of them outside that fit, it misses the free energy's thermal part by 12% on average (about 13-fold in a rate at 280 °C), and by far more with bulky ligands, so it's shifted to match a like calculated state where there is one. For a bulky precursor that is bonded or reacting on an insulator's layer, that shift instead comes from fits of ours to how tightly its structure is held, made on about 4,000 calculated states. With each face left out in turn, they miss those states' thermal part by 5% on average (about threefold in a rate at 250 °C). They're less sure in the most crowded states, and at a top that is no saddle. On a conductor's layer the same fits are used, and are less sure, since they were made on insulators. They're corrected there by half of their mean miss on the clean face, for that precursor or else for others. Every site is taken to cover 0.2 nm², to match the calculated one, to ignore its neighbours and to trap each molecule that strikes it while it's empty. Desorption follows from that by detailed balance. “At once” marks a constant over kT/h, about 10¹³ s⁻¹, where this theory fails and no spread is given. A reaction's rate is how fast an unreacted site is converted for good, if that were its only reaction. A product can fall back until its by-product leaves, or until a further step uses it up, which is assumed to take a second. Only the time that a site spends unreacted is counted, so a rate can exceed that step's. A layer's group that leaves as a molecule counts as lost only once it's in the gas. An H atom that splits off an arriving molecule on a metal is assumed not to return. The rate includes the wait for a molecule, so it can't exceed the collisions, and methods that all reach that limit may still differ on the barrier. Tunnelling, other conformers and a weakly bound molecule's free gliding are left out, so the spread isn't the whole error. These are single steps on an ideal face, and not rates of growth.", "celsius": [150, 250, 350], "pressures_Pa": {"precursor": 10, "inhibitor": 100, "co-reactant": 100}}, "surfaces": {"Co(0001)": {"is": "bare Co(0001)", "work_function_eV": {"r²SCAN+rVV10": 5.11}}, "HfO₂": {"is": "amorphous HfO₂ with 6.7 OH per nm²", "note": "This is one patch of 1.2 nm² of one glass, whose sites differ from each other and from other patches'.", "slab's_band_edges_from_the_vacuum_eV": {"r²SCAN+rVV10": {"highest_filled": -5.69, "lowest_empty": -1.4}, "HSE06-D3(BJ)": {"highest_filled": -6.39, "lowest_empty": -1.07}}}}, "precursor_on_the_clean_surfaces": {"HfO₂": {"cell": "1.19 nm², 105 atoms before the gas, 1×1 k-points and 540 eV", "doubts": ["Some of these results are doubtful; see the notes after them."], "whole_molecule": {"held_by": "1 bond between its Hf and the face's O, 1 bond between its N and the face's Hf and 1 hydrogen bond between its N and the face's H", "shortest_distances_Å": {"its Hf to the face's O": 2.13, "its N to the face's Hf": 2.33, "its N to the face's H": 1.88}, "its_most_stretched_bond": "Hf–N, by 11%", "bader_charge_of_the_bound_molecule_e": 0.07, "binding_energy_eV": {"r²SCAN+rVV10": -2.19, "rev-vdW-DF2": -1.83, "optB88-vdW": -2.14, "HSE06-D3(BJ)": -2.18, "ωB97M-V": -2.24, "spread": "0.41 eV (19%)"}, "vibrations": "calculated", "desorption": {"log10_rate_constant_per_second": {"r²SCAN+rVV10": [-2.5, 2.2, 5.5], "rev-vdW-DF2": [1.7, 5.7, 8.3], "optB88-vdW": [-1.9, 2.7, 5.9], "HSE06-D3(BJ)": [-2.4, 2.3, 5.5], "ωB97M-V": [-3.2, 1.7, 5.0], "spread": [4.9, 4.0, 3.3]}}}, "fastest_reaction_by_r²SCAN+rVV10_at_250_C": {"equation": "O–H* + Hf(NMe₂)₄ → O–Hf(NMe₂)₃* + HNMe₂", "doubts": ["Some of these results are doubtful; see the notes after them."], "sort": "exchange of its NMe₂ with the face's O–H", "lengths_at_its_top_Å": {"O–H, parting": 1.1, "H–N, forming": 1.5, "Hf–O, forming": 2.56}, "desorption_barrier_of_the_by_product_eV": {"r²SCAN+rVV10": 1.08, "rev-vdW-DF2": 0.94, "optB88-vdW": 1.08, "HSE06-D3(BJ)": 0.92, "ωB97M-V": 1.17, "spread": "0.25 eV (23%)"}, "vibrations": "calculated and estimated", "notes_on_the_results": {"doubts": ["Another proposed path, which might be lower, came to nothing in DFT."]}}, "other_reactions": [{"equation": "Hf(NMe₂)₄ → HfC₈H₂₄N₄(H)*, with what it took from the face in brackets", "no_result": "DFT followed it, but its top, its product or its rate was unsound, so its values are left out. As calculated it wasn't clearly faster than those that are given, though it might be."}, {"equation": "Hf(NMe₂)₄ → Hf(NMe₂)₃* + NMe₂*", "no_result": "DFT followed it, but its top, its product or its rate was unsound, so its values are left out. As calculated it wasn't clearly faster than those that are given, though it might be."}], "notes_on_the_results": {"doubts": ["The face has rearranged under the bound molecule, in that 1 of its Hf–O bonds parted. The binding includes that, and no barrier to it was searched for."]}}, "Co(0001)": "It isn't given here."}, "inhibitor_on_the_clean_surfaces": {"Co(0001)": {"cell": "0.84 nm², 64 atoms before the gas, 3×3 k-points and 510 eV", "whole_molecule": {"held_by": "1 bond between its N and the face's Co", "shortest_distances_Å": {"its N to the face's Co": 2.25}, "its_most_stretched_bond": "Si–N, by 5%", "bader_charge_of_the_bound_molecule_e": -0.02, "binding_energy_eV": {"r²SCAN+rVV10": -1.08, "rev-vdW-DF2": -0.84, "optB88-vdW": -0.97, "spread": "0.24 eV (22%)"}, "vibrations": "calculated", "desorption": {"log10_prefactor_per_second_at_250_C": 18.4, "log10_rate_constant_per_second": {"r²SCAN+rVV10": [6.3, 8.7, 10.2], "rev-vdW-DF2": [9.2, 11.0, 12.2], "optB88-vdW": [7.7, 9.8, 11.1], "spread": [2.9, 2.3, 2.0]}}}, "fastest_reaction_by_r²SCAN+rVV10_at_250_C": {"equation": "SiMe₃(NMe₂) → C₅H₁₄NSi* + H*, by C–H scission", "doubts": ["Some of these results are doubtful; see the notes after them."], "sort": "scission of one of its C–H bonds", "lengths_at_its_top_Å": {"C–H, parting": 1.79}, "bader_charge_of_the_gas's_atoms_at_its_end_e": -0.66, "reaction_energy_eV": {"r²SCAN+rVV10": -1.29, "rev-vdW-DF2": -0.97, "optB88-vdW": -0.95, "spread": "0.34 eV (26%)"}, "vibrations": "calculated", "log10_prefactor_per_second_at_250_C": 13.8, "notes_on_the_results": {"doubts": ["By r²SCAN+rVV10 at 250 °C its H could return within a second, so its rate holds only if that H is carried off.", "Its reaction energy is that of a lower form of the product, to which no way was calculated."]}}, "other_reactions": [{"equation": "SiMe₃(NMe₂) → SiMe₃* + NMe₂*", "doubts": ["Some of these results are doubtful; see the notes after them."], "r²SCAN+rVV10": {"reaction_energy_eV": -1.26}, "notes_on_the_results": {"doubts": ["No path was found.", "On its path the molecule comes near its periodic image, so the values include that contact."]}}]}, "HfO₂": {"cell": "1.19 nm², 105 atoms before the gas, 1×1 k-points and 540 eV", "whole_molecule": {"held_by": "1 bond between its N and the face's Hf", "shortest_distances_Å": {"its N to the face's Hf": 2.73}, "its_most_stretched_bond": "Si–N, by 4%", "bader_charge_of_the_bound_molecule_e": 0.02, "binding_energy_eV": {"r²SCAN+rVV10": -1.17, "rev-vdW-DF2": -0.89, "optB88-vdW": -1.18, "HSE06-D3(BJ)": -1.27, "ωB97M-V": -1.31, "spread": "0.42 eV (36%)"}, "vibrations": "calculated", "desorption": {"log10_prefactor_per_second_at_250_C": 19.3, "log10_rate_constant_per_second": {"r²SCAN+rVV10": [6.9, 9.3, 10.9], "rev-vdW-DF2": [10.4, 12.1, "at once"], "optB88-vdW": [6.9, 9.3, 10.9], "HSE06-D3(BJ)": [5.8, 8.4, 10.1], "ωB97M-V": [5.3, 8.0, 9.8], "spread": [5.1, 4.1, null]}}}, "fastest_reaction_by_r²SCAN+rVV10_at_250_C": {"equation": "O–H* + SiMe₃(NMe₂) → O–SiMe₃* + HNMe₂", "sort": "exchange of its NMe₂ with the face's O–H", "lengths_at_its_top_Å": {"O–H, parting": 1.67, "H–N, forming": 1.04, "Si–O, forming": 1.85}, "reaction_energy_with_the_by_product_in_the_gas_eV": {"r²SCAN+rVV10": -0.96, "rev-vdW-DF2": -0.85, "optB88-vdW": -0.94, "HSE06-D3(BJ)": -1.02, "ωB97M-V": -0.95, "spread": "0.17 eV (18%)"}, "desorption_barrier_of_the_by_product_eV": {"r²SCAN+rVV10": 0.95, "rev-vdW-DF2": 0.84, "optB88-vdW": 1.01, "HSE06-D3(BJ)": 0.97, "ωB97M-V": 0.93, "spread": "0.17 eV (18%)"}, "vibrations": "calculated", "log10_prefactor_per_second_at_250_C": 11.8}, "other_reactions": [{"equation": "SiMe₃(NMe₂) → SiMe₃* + NMe₂*, with further changes of bonds", "doubts": ["Some of these results are doubtful; see the notes after them."], "r²SCAN+rVV10": {"reaction_energy_eV": -1.41}, "notes_on_the_results": {"doubts": ["Bonds other than its own changed too, and the energies include that.", "Its reaction energy is that of a lower form of the product, to which no way was calculated."]}}]}}, "inhibitor_layers": {"Co(0001)": {"form": "a layer of SiC₅H₁₄N from SiMe₃(NMe₂), held by N–Co and C–Co bonds (SiMe₃(NMe₂) → SiC₅H₁₄N* + ½ H₂)", "molecules_in_the_cell": 3, "molecules_per_nm2": 2.0, "height_Å": 5.9, "bonds_to_the_face": {"C–Co": {"for_each_molecule": 3.0, "mean_Å": 2.2}, "N–Co": {"for_each_molecule": 1.0, "mean_Å": 2.1}}, "share_of_the_face_hidden_from_above": 0.81, "widest_opening_from_above_Å": 2.8, "widest_opening_with_one_missing_Å": 6.4, "energy_of_adding_the_first_eV": {"r²SCAN+rVV10": -0.88, "rev-vdW-DF2": -0.63, "optB88-vdW": -0.64, "spread": "0.25 eV (28%)"}, "loss_by_heat": {"equation": "C₅H₁₄NSi* → CH₃* + C₄H₁₁NSi*", "doubts": ["Only the scission of one of each molecule's Si–C bonds was searched. Its other bonds may part far sooner.", "Some of these results are doubtful; see the notes after them."], "reaction_energy_eV": {"r²SCAN+rVV10": 0.1, "rev-vdW-DF2": 0.13, "optB88-vdW": 0.28, "spread": "0.18 eV (180%)"}, "vibrations": "calculated and estimated", "log10_rate_of_crossing_its_top_per_molecule_per_second": {"r²SCAN+rVV10": [0.6, 2.9, 4.4], "rev-vdW-DF2": [1.9, 3.9, 5.3], "optB88-vdW": [0.7, 3.0, 4.5], "spread": [1.3, 1.0, 0.9]}, "notes_on_the_results": {"doubts": ["By r²SCAN+rVV10 at 250 °C its product mostly falls back, so its rate of crossing is an upper limit on its decomposing by this path.", "In C₅H₁₄NSi* → CH₃* + C₄H₁₁NSi* nothing was followed to the gas. Its products lie where the path ended, which may be far above their lowest places. So the molecule may decompose nearly as fast as it crosses that top."]}}, "loss_by_H₂O": {"equation": "C₅H₁₄NSi* + H₂O → SiMe₃(NMe₂) + OH*", "reaction_energy_with_the_by_product_in_the_gas_eV": {"r²SCAN+rVV10": -0.16, "rev-vdW-DF2": -0.03, "optB88-vdW": 0.04, "spread": "0.20 eV (125%)"}, "vibrations": "calculated", "log10_rate_per_molecule_per_second": {"r²SCAN+rVV10": [-0.8, -0.2, 0.3], "rev-vdW-DF2": [-1.0, -0.3, 0.2], "optB88-vdW": [-0.8, -0.2, 0.3], "spread": [0.2, 0.1, 0.1]}}}, "HfO₂": {"height_Å": 3.5, "bonds_to_the_face": {"Si–O": {"for_each_molecule": 1.0, "mean_Å": 1.66}}, "share_of_the_face_hidden_from_above": 0.76, "widest_opening_from_above_Å": 3.5, "widest_opening_with_one_missing_Å": 5.1, "face's_protons_left_in_the_cell": {"O–H": 5}, "energy_of_adding_the_first_eV": {"r²SCAN+rVV10": -1.02, "rev-vdW-DF2": -0.89, "optB88-vdW": -1.01, "HSE06-D3(BJ)": -1.08, "ωB97M-V": -1.03, "spread": "0.19 eV (19%)"}, "loss_by_heat": {"equation": "C₃H₉OSi* + H* → C₃H₁₀OSi", "note": "In r²SCAN+rVV10 its top is crossed far faster than this, and the rate is set by the escape of what leaves.", "reaction_energy_with_the_by_product_adsorbed_eV": {"r²SCAN+rVV10": 0.79, "rev-vdW-DF2": 0.72, "optB88-vdW": 0.72, "HSE06-D3(BJ)": 0.78, "ωB97M-V": 0.82, "spread": "0.10 eV (13%)"}, "reaction_energy_with_the_by_product_in_the_gas_eV": {"r²SCAN+rVV10": 2.28, "rev-vdW-DF2": 2.02, "optB88-vdW": 2.25, "HSE06-D3(BJ)": 2.31, "ωB97M-V": 2.36, "spread": "0.34 eV (15%)"}, "vibrations": "calculated", "log10_rate_per_molecule_per_second": {"r²SCAN+rVV10": [-7.8, -2.8, 0.5], "rev-vdW-DF2": [-4.7, -0.3, 2.6], "optB88-vdW": [-7.4, 0.8], "HSE06-D3(BJ)": [-8.2, -3.1, 0.3], "ωB97M-V": [-8.7, -3.6, -0.1]}}, "loss_by_H₂O": {"equation": "C₃H₉OSi* + H₂O → C₃H₁₀OSi + OH*", "reaction_energy_with_the_by_product_in_the_gas_eV": {"r²SCAN+rVV10": 0.47, "rev-vdW-DF2": 0.45, "optB88-vdW": 0.6, "HSE06-D3(BJ)": 0.62, "ωB97M-V": 0.55, "spread": "0.17 eV (36%)"}, "vibrations": "calculated", "log10_rate_per_molecule_per_second": {"r²SCAN+rVV10": [0.6, 1.0, 1.1], "rev-vdW-DF2": [0.1, 0.3, 0.5], "optB88-vdW": [0.1, 0.5, 0.7], "HSE06-D3(BJ)": [-0.7, -0.3, 0.0], "ωB97M-V": [-0.4, 0.3, 0.5], "spread": [1.3, 1.3, 1.1]}}}}, "precursor_on_a_full_layer": {"Co(0001)": {"note": "These take the layer as given, though r²SCAN+rVV10 doesn't show it to stay at 150 or 250 or 350 °C.", "whole_molecule": {"held_by": "no bond or hydrogen bond, going by distances", "shortest_distances_Å": {"its H to an inhibitor's H": 2.07}, "height_of_its_Hf_above_the_undisturbed_layer's_highest_heavy_atom_Å": 1.2, "bader_charge_of_the_bound_molecule_e": -0.01, "binding_energy_eV": {"r²SCAN+rVV10": -0.88, "rev-vdW-DF2": -0.72, "optB88-vdW": -1.1, "spread": "0.38 eV (43%)"}, "vibrations": "estimated", "desorption": {"log10_prefactor_per_second_at_250_C": 19.1, "log10_rate_constant_per_second": {"r²SCAN+rVV10": [10.0, 11.7, 12.9], "rev-vdW-DF2": [11.8, "at once", "at once"], "optB88-vdW": [7.3, 9.5, 11.1], "spread": [4.5, null, null]}}}, "fastest_reaction_by_r²SCAN+rVV10_at_250_C": {"equation": "Hf(NMe₂)₄ → C₈H₂₃HfN₄* + H*, by C–H scission", "doubts": ["Some of these results are doubtful; see the notes after them."], "sort": "scission of one of its C–H bonds", "lengths_at_its_top_Å": {"C–H, parting": 1.75}, "reaction_energy_eV": {"r²SCAN+rVV10": -0.32, "rev-vdW-DF2": -0.1, "optB88-vdW": -0.43, "spread": "0.33 eV (103%)"}, "vibrations": "estimated", "log10_prefactor_per_second_at_250_C": 11.1, "notes_on_the_results": {"doubts": ["By r²SCAN+rVV10 at 250 °C its H could return within a second, so its rate holds only if that H is carried off.", "Its saddle wasn't followed down to the reactants and the products.", "The search moved inhibitors by up to 1.5 Å across the face, and the energies include that. No barrier to those moves was calculated, so the layer may block more than this shows."]}}}, "HfO₂": {"note": "These take the layer as given, though r²SCAN+rVV10 doesn't show it to stay at 350 °C.", "cell": "1.19 nm², with 141 atoms in the slab and its layer, 1×1 k-points and a cutoff of 540 eV", "not_searched": ["The clean face's reaction Hf(NMe₂)₄ → Hf(NMe₂)₃* + NMe₂* wasn't searched here."], "whole_molecule": {"held_by": "no bond or hydrogen bond, going by distances", "shortest_distances_Å": {"its N to an inhibitor's H": 2.48}, "height_of_its_Hf_above_the_undisturbed_layer's_highest_heavy_atom_Å": 0.6, "bader_charge_of_the_bound_molecule_e": 0.01, "binding_energy_eV": {"r²SCAN+rVV10": -0.94, "rev-vdW-DF2": -0.76, "optB88-vdW": -1.22, "HSE06-D3(BJ)": -1.06, "ωB97M-V": -1.1, "spread": "0.46 eV (49%)"}, "vibrations": "estimated", "desorption": {"log10_prefactor_per_second_at_250_C": 19.1, "log10_rate_constant_per_second": {"r²SCAN+rVV10": [9.2, 11.1, 12.4], "rev-vdW-DF2": [11.4, 12.9, "at once"], "optB88-vdW": [5.9, 8.5, 10.1], "HSE06-D3(BJ)": [7.8, 10.0, 11.4], "ωB97M-V": [7.3, 9.6, 11.1], "spread": [5.5, 4.4, null]}}}, "fastest_reaction_by_r²SCAN+rVV10_at_250_C": {"equation": "Hf(NMe₂)₄ → HfC₈H₂₄N₄(H)*, with what it took from the face in brackets", "doubts": ["Some of these results are doubtful; see the notes after them."], "sort": "a reaction in which the face's O–H bond parts", "lengths_at_its_top_Å": {"O–H, parting": 1.2, "N–H, forming": 1.34}, "reaction_energy_eV": {"r²SCAN+rVV10": -0.79, "rev-vdW-DF2": -0.58, "optB88-vdW": -1.09, "HSE06-D3(BJ)": -0.82, "ωB97M-V": -0.91, "spread": "0.51 eV (65%)"}, "vibrations": "calculated and estimated", "log10_prefactor_per_second_at_250_C": 10.8, "notes_on_the_results": {"doubts": ["By r²SCAN+rVV10 at 250 °C its product mostly falls back, so its rate rests on the assumed further step, and would be higher if that is quicker.", "Its product has a HfC₈H₂₅N₄ with no bond to the face or the layer. Whether that would stay wasn't calculated."]}}, "other_reactions": [{"equation": "O–H* + Hf(NMe₂)₄ → O–Hf(NMe₂)₃* + HNMe₂", "doubts": ["Some of these results are doubtful; see the notes after them."], "notes_on_the_results": {"doubts": ["The search drew one of the face's own O atoms 2.1 Å up in the products, and the energies include that. No barrier to that was calculated.", "Other bonds changed too, or an inhibitor was pushed up, and the energies include that."]}}, {"equation": "O–[C₃H₉Si]* + Hf(NMe₂)₄ → O–Hf(NMe₂)₃* + [C₃H₉Si]NMe₂, where the inhibitor's group is in square brackets", "doubts": ["Some of these results are doubtful; see the notes after them."], "notes_on_the_results": {"doubts": ["Its saddle wasn't followed down to the reactants and the products.", "Other bonds changed too, or an inhibitor was pushed up, and the energies include that."]}}]}}, "precursor_on_a_layer_with_one_molecule_missing": {"Co(0001)": {"note": "These take the layer as given, though r²SCAN+rVV10 doesn't show it to stay at 150 or 250 or 350 °C.", "whole_molecule": {"held_by": "no bond or hydrogen bond, going by distances", "shortest_distances_Å": {"its H to the face's Co": 2.18}, "height_of_its_Hf_above_the_undisturbed_layer's_highest_heavy_atom_Å": 0.0, "bader_charge_of_the_bound_molecule_e": -0.04, "binding_energy_eV": {"r²SCAN+rVV10": -1.16, "rev-vdW-DF2": -1.02, "optB88-vdW": -1.37, "spread": "0.35 eV (30%)"}, "vibrations": "estimated", "desorption": {"log10_prefactor_per_second_at_250_C": 19.1, "log10_rate_constant_per_second": {"r²SCAN+rVV10": [6.7, 9.1, 10.6], "rev-vdW-DF2": [8.3, 10.4, 11.8], "optB88-vdW": [4.1, 7.0, 8.9], "spread": [4.2, 3.4, 2.9]}}}, "fastest_reaction_by_r²SCAN+rVV10_at_250_C": {"equation": "Hf(NMe₂)₄ → C₈H₂₃HfN₄* + H*, by C–H scission", "doubts": ["Some of these results are doubtful; see the notes after them."], "sort": "scission of one of its C–H bonds", "lengths_at_its_top_Å": {"C–H, parting": 1.7}, "reaction_energy_eV": {"r²SCAN+rVV10": -2.06, "rev-vdW-DF2": -1.66, "optB88-vdW": -1.83, "spread": "0.40 eV (19%)"}, "vibrations": "estimated", "log10_prefactor_per_second_at_250_C": 12.8, "notes_on_the_results": {"doubts": ["By r²SCAN+rVV10 at 250 °C its H could return within a second, so its rate holds only if that H is carried off.", "Its saddle wasn't followed down to the reactants and the products."]}}, "other_reactions": [{"equation": "Hf(NMe₂)₄ → Hf(NMe₂)₃* + NMe₂*", "doubts": ["Some of these results are doubtful; see the notes after them."], "r²SCAN+rVV10": {"reaction_energy_eV": -1.91}, "notes_on_the_results": {"doubts": ["At 250 °C its product mostly falls back.", "Its saddle wasn't followed down to the reactants and the products.", "The search moved inhibitors by up to 2.6 Å across the face, and the energies include that. No barrier to those moves was calculated, so the layer may block more than this shows."]}}]}, "HfO₂": {"note": "These take the layer as given, though r²SCAN+rVV10 doesn't show it to stay at 350 °C.", "cell": "1.19 nm², with 129 atoms in the slab and its layer, 1×1 k-points and a cutoff of 540 eV", "not_searched": ["The clean face's reaction Hf(NMe₂)₄ → Hf(NMe₂)₃* + NMe₂* wasn't searched here."], "whole_molecule": {"held_by": "no bond or hydrogen bond, going by distances", "shortest_distances_Å": {"its H to the face's Hf": 2.69}, "height_of_its_Hf_above_the_undisturbed_layer's_highest_heavy_atom_Å": 0.2, "bader_charge_of_the_bound_molecule_e": 0.01, "binding_energy_eV": {"r²SCAN+rVV10": -1.04, "rev-vdW-DF2": -0.9, "optB88-vdW": -1.33, "HSE06-D3(BJ)": -1.25, "ωB97M-V": -1.15, "spread": "0.43 eV (41%)"}, "vibrations": "estimated", "desorption": {"log10_prefactor_per_second_at_250_C": 19.1, "log10_rate_constant_per_second": {"r²SCAN+rVV10": [8.1, 10.2, 11.6], "rev-vdW-DF2": [9.7, 11.5, 12.7], "optB88-vdW": [4.6, 7.4, 9.3], "HSE06-D3(BJ)": [5.6, 8.2, 9.9], "ωB97M-V": [6.8, 9.1, 10.7], "spread": [5.1, 4.1, 3.4]}}}, "other_reactions": [{"doubts": ["Its top is a structure with a sum of its reacting bonds' lengths held where, in DFT's own scan along that, the force on its spring changed sign.", "Some of these results are doubtful; see the notes after them."], "notes_on_the_results": {"doubts": ["Its top is a constrained structure, and no saddle.", "Other bonds changed too, or an inhibitor was pushed up, and the energies include that."]}}]}}, "comparison": {"about": "These are calculated steps on ideal slabs, and no forecast of whether or where a film grows, even where the methods agree. A rule that we built on such steps called 22 of 50 published cases of selective deposition rightly (44%), where always saying “no selectivity” gets 25. What follows comes from the same states as the rates above. The precursor's uptake is how often an empty site gains it for at least a second. Where the bound molecule stays that long, every collision is assumed to count, less any that a calculated saddle before that state turns back. Otherwise it's the collisions times the chance of its likeliest reaction that leaves its central atom there. It has a range where a product can fall back or carry that atom off, or where the whole molecule, if it ignored its neighbours, would fill most sites but leaves within a second, as the further step that uses that state up takes a second or no time. Where r²SCAN+rVV10 has a by-product leave within that second, its calculated exit is the further step, and gives no range. By our own criterion the inhibitor stays where a lone molecule takes the layer's form within 100 s at 100 Pa, and then can't return to the gas within a second. A form that loses an H to a metal, or an acidic one to a bare metallic nitride's N or a metal's adsorbed O (whose hop to the metal is assumed), stays instead unless it's over 0.2 eV uphill in free energy, with that H adsorbed or gone as H₂ at 0.1 Pa, and always where we lack the H's energy. The layer is then taken to be complete, unless heat removes one of its molecules, or takes one over the top of a scission on a metal (other than a β hydrogen's), within a second, which may only thin it, and the precursor then has no rate. Nor has it where a form that wouldn't last crosses such a top, or loses one of two fragments other than H, sooner than it returns to the gas. Otherwise, where no form stays the surface is taken to be clean, though a few molecules may still break there, and where only another form does, whose layer wasn't calculated, the precursor has no rate. A layer is full by our own cut-off on what a further molecule gains, and a missing molecule's site is as it was before the inhibitor came. Further bonds, cross-links and reactions of a molecule's leftover ligands are left out, and only a few sorts of loss were searched. A form that has given off a by-product is assumed not to return, though on a hydroxylated oxide it might, by taking a neighbouring OH's proton.", "the_inhibitor's_fate": {"Co(0001)": {"note": "These leave out a possible way of decomposing, which wasn't searched.", "r²SCAN+rVV10": ["thins or decomposes", "thins or decomposes", "thins or decomposes"], "rev-vdW-DF2": ["thins or decomposes", "thins or decomposes", "has no known fate (its layer's energies and a lone molecule's disagree)"], "optB88-vdW": ["thins or decomposes", "thins or decomposes", "has no known fate (its layer's energies and a lone molecule's disagree)"]}, "HfO₂": {"r²SCAN+rVV10": ["stays", "stays", "thins or decomposes"], "rev-vdW-DF2": ["stays", "stays", "thins or decomposes"], "optB88-vdW": ["stays", "stays", "thins or decomposes"], "HSE06-D3(BJ)": ["stays", "stays", "thins or decomposes"], "ωB97M-V": ["stays", "stays", "stays"]}}, "at_250_C": {"the inhibitor": "By r²SCAN+rVV10, on Co(0001) the inhibitor thins or decomposes, and on HfO₂ it stays. On Co(0001) the layer's form lasts only if the H that it loses is carried off. On Co(0001) heat breaks up a better-held molecule of the layer in very roughly 10^-3 s (C₅H₁₄NSi* → CH₃* + C₄H₁₁NSi*, +0.1 eV), though its fragments may rejoin. What that leaves can differ from the calculated gap. On Co(0001) H₂O removes a better-held molecule of the layer in about 10^0 s (C₅H₁₄NSi* + H₂O → SiMe₃(NMe₂) + OH*, -0.2 eV). What that leaves can differ from the calculated gap. On HfO₂ heat removes a better-held molecule of the layer in about 10^3 s (C₃H₉OSi* + H* → C₃H₁₀OSi, +2.3 eV). What that leaves can differ from the calculated gap. On HfO₂ H₂O removes a better-held molecule of the layer in about 10^-1 s (C₃H₉OSi* + H₂O → C₃H₁₀OSi + OH*, +0.5 eV). What that leaves can differ from the calculated gap. On HfO₂ one more molecule would still lower the free energy, by about 0.8 eV, so a real layer is probably denser, and may block better. The film's own surface is like HfO₂, so in this model further doses of the inhibitor would fare on the film as they do there."}}, "run_times": {"about": "Measured hours of all the calculations that this pair draws on, most of which other records share. A card is a GPU.", "programs": ["dft", "dft", "PET-MAD-S 1.6.0", "PET-OMat-S 1.0.0", "simple-dftd3 1.7"], "r²SCAN+rVV10": {"core_hours": 3270.42, "card_hours": 0.02}, "rev-vdW-DF2": {"core_hours": 162.7}, "optB88-vdW": {"core_hours": 156.42}, "HSE06-D3(BJ)": {"core_hours": 12.44, "card_hours": 0.41}, "ωB97M-V": {"core_hours": 35.39, "card_hours": 0.89}, "searches, and other runs": {"core_hours": 856.52, "card_hours": 0.34}}}